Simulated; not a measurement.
{"formula": "Sn2PO4", "space_group": "C2", "property": "lattice thermal conductivity", "of": {"temperature_K": 300}, "method": {"name": "harmonic phonons by finite displacements in r²SCAN+rVV10", "program": "Our DFT code for the forces and phonopy 4.13 for the interpolation, with our own scripts for the force constants and sums", "known_error": "In our tests of r²SCAN, 11 of 136 crystals with a measured structure had an imaginary mode, and in 7 crystals whose lowest mode was at 20i to 73i cm⁻¹, VASP's lay within 9 cm⁻¹ of it."}, "notes": ["The electrons are smeared by 0.15 eV, which weakens any anomaly that comes from the Fermi surface.", "In a metal an imaginary mode can depend on the functional: in our test on a compound without moments, one of about 70i cm⁻¹ in r²SCAN was a real 75 in PBEsol.", "The k-points can move a metal's low modes far: in our tests a denser mesh raised one by half in one metal, and made a large imaginary one real in another.", "Wavevectors q are in the reciprocal axes of the conventional cell.", "The values leave out spin–orbit coupling."], "caution": "Some of these results are doubtful; see the notes after them.", "structure": {"cell": {"a": 7.443, "b": 6.474, "c": 6.028, "beta": 120.15}, "sites": [["Sn", "4c", 0.0009, 0, 0.7544], ["P", "2a", 0, 0.5476, 0], ["O", "4c", 0.071, 0.6822, 0.2413], ["O", "4c", 0.182, 0.4063, 0.0437]], "relaxed_in": "r²SCAN+rVV10", "starting_structure": "a calculated one from the Alexandria database"}, "values": {"conductivity_W_per_m_K": null}, "ground_state": {"method": "r²SCAN+rVV10", "program": "our DFT code", "energy_above_hull_meV_per_atom": 98, "magnetic_order": "none"}, "notes_on_the_results": {"notes": ["No conductivity was calculated, since the Boltzmann equation needs every phonon to be real.", "The imaginary modes weren't calculated again with more k-points, although too few can make one where the bands are steep.", "There are imaginary modes at 2 of the 6 wavevectors that were calculated. The lowest calculated mode is 56i cm⁻¹ at q = (0, 0, 1/2). It has 70% of its kinetic energy on Sn and 24% on O. O moves furthest. So the crystal, as calculated, would distort at 0 K, unless zero-point motion prevents it. Heat can make such a structure stable, which harmonic phonons can't show."]}, "run_times": {"this_property": ["Our DFT code, r²SCAN+rVV10 single point, 98 runs: from 10 s (7 atoms, 768 k-points) to 57 s (14 atoms, 384 k-points) on 16 vCPUs, summing to 53 min.", "phonopy, phonon spectrum and thermal properties from given force constants (7 atoms): 1 s on 4 vCPUs (AMD EPYC).", "phonopy, phonon density of states from given force constants (7 atoms): 2 s on 4 vCPUs (AMD EPYC).", "Together these used 14 vCPU-hours."]}}